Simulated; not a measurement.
{"fragment": "CH2CCHCCH2", "formula": "C5H5", "face": "η₂-CuAl(001)", "about": "Part of a network of reactions for the thermal atomic layer deposition of CuAl on itself. The slab was cut from the crystal at rev-vdW-DF2's lattice (a = 12.064, b = 4.085, c = 6.914 Å), and is 11.3 Å thick, with its lowest 70% of atoms held and Al and Cu outermost. That cell is monoclinic, with β = 124.9°. In rev-vdW-DF2 it had the lowest surface energy of 43 endings of 6 low-index faces that aren't polar, each in its smallest cell, at chemical potentials midway between those of the film's equilibria with its two neighbouring solids. In rev-vdW-DF2's tests of this slab with Cl, CO and an adatom, a finer k-mesh than the energies' moved an energy of adsorption by up to 0.02 eV (1.6%), a wider cell (where the site was the same) by 0.01 eV (1.1%), and more held layers by 0.05 eV (3.6%), where the percentages are of those energies' mean size. The film is taken to be this form of the crystal, though it may grow in another, or be amorphous.", "method": "Plane-wave PAW DFT. rev-vdW-DF2 made the structures and vibrations, from starts that learned potentials proposed, and r²SCAN+rVV10, optB88-vdW and RPBE are single points on those structures. optB88-vdW is close kin to rev-vdW-DF2, so their agreement shows little, and RPBE has no dispersion, so it binds large fragments too weakly. A star marks what is adsorbed. Each fragment is alone in its cell on a clean face, where a film that grows is crowded and rough. Energies are electronic, with no zero-point energy unless they say so. The slab is Al60Cu55, with its lowest 80 atoms held, in a cell of 1.23 nm² by 27.5 Å, with a dipole correction. Its k-mesh is 2×2 shifted for structures and 3×3 shifted for energies, which are extrapolated from a Gaussian smearing of 0.2 eV. Each energy had a search for lower electronic states. rev-vdW-DF2's also tested for a magnet, and the other methods have spin only where it found one. Free molecules and solids were relaxed in rev-vdW-DF2 too, in cells and meshes of their own, and each method has one cutoff for them and the slab. Atoms count as bonded within 1.22 times the sum of their covalent radii plus 0.1 Å, and hollows of different stacking aren't told apart. Wavenumbers are with the slab held still, so by the reduced mass the stretch of a bond to one of its atoms is too low, by up to about half where that atom is much the lighter.", "search": "The learned potential PET-MAD relaxed 112 starts, which were made by docking it at random sites. It then tried 96 changes to the lowest. Another learned potential relaxed 144 more starts. DFT relaxed 5 of the proposed structures.", "known_errors": ["Against 9 binding energies of H, O and small molecules on Ru, Rh and Ir, derived from measurements, the mean absolute error was 0.33 eV (29% of the mean size) in rev-vdW-DF2, 0.49 (43%) in r²SCAN+rVV10, 0.33 (29%) in optB88-vdW and 0.29 (25%) in RPBE. In rev-vdW-DF2, all of them were too strong. RPBE's error is mostly that of NH₃ and two alkanes, which it binds too weakly or not at all. In rev-vdW-DF2, 7 differences between them of over 0.2 eV (0.61 on average) were 25% off, and 100% had the right sign. So rev-vdW-DF2 missed our pass mark (0.2 eV and 25%, with differences under 50% off and 85% right in sign). Trends between faces are barely tested. No measured case had a halogen, a precursor or a large ligand, or was on Mo or a compound.", "A random 75 early fragments were searched again, about three times as hard and from another seed. In rev-vdW-DF2 that found a state over 0.1 eV lower (3% of a mean formation energy) in 6 of them, by at most 0.8 eV. The larger ones among them had had about 50 to 65 starts on PET-MAD, where later ones have 112."], "first_starts_that_became_something_else_on_PET-MAD": {"cyclo[C(CH2)C(CH2)CH]*": 1}, "formation_energy_eV": {"reaction": "5 CH4(g) → CH2CCHCCH2* + 7.5 H2(g)", "rev-vdW-DF2": 5.53, "r²SCAN+rVV10": 6.43, "optB88-vdW": 5.27, "RPBE": 7.0, "range": "1.73 eV, 29% of their mean size (1.16 eV without RPBE)", "signs": "agree"}, "in_rev-vdW-DF2": {"bonded": "C to 1 Al (×4)", "bonds_to_the_slab_Å": {"C1–Al(s)": [2.14], "C4–Al(s)": [2.0], "C7–Al(s)": [2.0], "C8–Al(s)": [2.13]}, "own_bonds_Å": {"C1–C4": 1.44, "C4–C5": 1.41, "C5–C7": 1.41, "C7–C8": 1.44}, "bader_charge_e": -2.36, "bader_charges_e": {"C1": -0.52, "C4": -0.64, "C5": -0.09, "C7": -0.65, "C8": -0.52}, "work_function_eV": {"clean": 4.09, "with_it": 4.18}, "largest_move_of_a_slab_atom_Å": 0.61, "poses_and_their_eV_above_it_on_the_structures_mesh": [["C to 1 Al (×4)", 0.0], ["C to 1 Al (×3); C to 1 Al and 1 Cu; C to 1 Cu", 0.1], ["C to 1 Al (×2); C to 1 Al and 1 Cu; C to 1 Cu", 0.13], ["C to 1 Al (×3)", 0.14], ["C to 1 Al (×3); C to 1 Cu; C to 1 Al and 1 Cu", 0.29]], "structure_Å": "C1 0.00 0.00 2.14; H2 -0.32 -0.51 3.06; H3 -0.36 1.04 2.09; C4 1.35 -0.23 1.68; C5 2.32 -1.04 2.31; H6 2.34 -1.01 3.41; C7 3.28 -1.87 1.68; C8 4.63 -2.09 2.13; H9 4.98 -3.14 2.12; H10 4.96 -1.56 3.03; Al(s) -0.96 -0.75 0.39; Al(s) 2.12 0.67 0.07; Al(s) 2.45 -2.83 0.14; Al(s) 5.53 -1.41 0.33"}, "run_times": ["a search for a fragment's poses with the learned potential PET-MAD (125 atoms): 999 s on 16 vCPUs (AMD EPYC).", "relaxations with a learned potential, and not DFT (125 atoms): 33 s on one shared H100.", "rev-vdW-DF2 relaxation of a slab, 6 runs (115 to 125 atoms): 97 to 308 s each on 16 vCPUs (AMD EPYC, Intel Xeon).", "rev-vdW-DF2 single point on a slab, with a search for lower electronic states, 4 runs (115 to 125 atoms): 61 to 696 s each on 16 vCPUs (AMD EPYC, Intel Xeon).", "r²SCAN+rVV10 single point on a slab, with a search for lower electronic states, 2 runs (115 to 125 atoms): 171 to 684 s each on 16 vCPUs (AMD EPYC, Intel Xeon).", "optB88-vdW single point on a slab, with a search for lower electronic states, 2 runs (115 to 125 atoms): 103 to 266 s each on 16 vCPUs (Intel Xeon).", "RPBE single point on a slab, with a search for lower electronic states, 2 runs (115 to 125 atoms): 43 to 84 s each on 16 vCPUs (AMD EPYC).", "rev-vdW-DF2 force constants of an adsorbate by finite differences in the DFT code, 2 runs (125 atoms): 567 to 638 s each on 16 vCPUs (AMD EPYC)."]}